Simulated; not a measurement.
{"material": "amorphous SiO₂/largely crystalline HfO₂ with an oxide layer of 50% Al and 50% In", "family": "dipole layers between amorphous silica and largely crystalline hafnia", "design": {"dopant": "Al", "codopant": "In", "share": 50}, "added_cations_1e14_per_cm2": {"Al": 3.63, "In": 3.63}, "method": "Learned potentials made this structure. NEP89 quenched the two films, and PET-MAD relaxed them, and then, with every mass set to 25 u, melted the middle of the stack at 5000 K, held it at 3200 K for 4.5 ps, cooled it to 1400 K in 9 ps and then to 100 K, and relaxed it. r²SCAN at 500 eV (PAW, Γ point, dipole correction) then relaxed it for up to 12 steps, towards 0.12 eV/Å. Atoms tagged 0 stayed where the potentials put them, and those tagged 2 moved as one body. The undoped stacks' and crystalline oxides' values were calculated beforehand in the DFT code, with the same PAW files. A threshold shift is the vacuum step of a blank, which is the same stack with a layer of HfO₂, less this stack's.", "check_against_measurements": "This method missed its check: for six elements, differences between mean shifts were 0.32 V off, where 0.25 was allowed and predicting no change gives 0.44. That supports a large change's direction, and not its size. The other quantities are unchecked. Measured with Al alone, in other stacks: +40 mV for each 10¹⁴/cm² (Suarez-Segovia et al., IEEE Electron Device Letters), and +0.12 V for 0.56 nm of its oxide (Zheng et al., IEEE Transactions on Electron Devices, 2022). No measured shift was compared for In.", "limits": "There is no silicon channel, gate metal or fixed charge, and the layer was put at the interface by hand. The potentials have no explicit long-range electrostatics. PET-MAD's energies favour large dipoles more than r²SCAN's do, so it probably exaggerates differences between layers. The slab's free faces can set its gap. The melt's height is fixed by an assumed volume for each oxide, which the added thickness mostly repeats.", "note": "This is one small glass. Its step scatters from glass to glass by 0.6 to 1.2 V, depending on the layer, so only the mean of many is a prediction. A state's shares are as the DFT code divides it among the atoms, and another division would give other shares.", "zero_of_the_shifts": "The blank only adds HfO₂ to HfO₂, which should shift nothing, yet its vacuum step lies 0.26 ± 0.05 V from that of the stack with no layer, for an unknown cause. So the zero of these shifts is unsure by about that much, and those from the blank were mostly more negative than the measured ones.", "threshold_shift_of_all_cells_V": {"mean": 0.037, "standard_error": 0.075, "cells": 128, "mean_from_the_stack_with_no_layer": 0.302}, "r2SCAN": {"vacuum_step_hafnia_less_silica_eV": -1.184, "slab_gap_eV": 3.198, "highest_filled_state_shares": {"O": 0.94, "Si": 0.0, "Hf": 0.06, "Al": 0.0, "In": 0.0}, "lowest_empty_state_shares": {"O": 0.55, "Si": 0.02, "Hf": 0.1, "Al": 0.05, "In": 0.28}, "threshold_shift_V": 0.157, "largest_force_left_eV_per_angstrom": 1.206, "dopants": {"Al": {"effective_coordination_number": 3.91, "oxygen_bond_angstrom": 1.785, "share_of_its_oxygens_on_Si": 0.46, "share_of_its_oxygens_on_Hf": 0.46}, "In": {"effective_coordination_number": 4.95, "oxygen_bond_angstrom": 2.12, "share_of_its_oxygens_on_Si": 0.11, "share_of_its_oxygens_on_Hf": 0.84}}, "Si_O_Si_bridges": 42, "oxygens_on_one_Si": 12, "O_O_bonds": 0}, "structure_from_the_learned_potentials": {"cell_angstrom": [10.5, 10.5, 29.0], "elements": "O Si O Si O O O O O O Si O Si O O O O Si O Si O O O Si O O Si O O O O Si Si Si O O Si O Si O O O O O O O Si Si Si O Si O Si Si O Si O O O O Si O Si Si O O O O O O Si O O Hf O O O O O O O Hf O O Hf O O Hf Hf Hf Hf O O O O O Hf O O O O O Hf O Hf Hf Hf O Hf O Hf Hf O O O Hf O Hf Hf O O O O Hf O O O O O O Hf O O Hf O O Hf O O Hf Hf O O O O O O O O Al O O Al O In Al In Al In O In O O O", "tags": "10001100010110110101101110011001111100011100111000100111100001000000010011211212221112221112221121211221212112211211211221221222211222112112221111111111111111111111", "positions_angstrom": [[1.053, 2.932, 10.551], [8.499, 0.38, 6.596], [6.005, 5.307, 8.188], [9.253, 5.872, 7.131], [6.538, 4.679, 12.119], [7.217, 3.797, 9.81], [2.183, 1.842, 8.377], [8.112, 10.235, 8.039], [0.698, 2.908, 6.457], [6.338, 9.265, 9.924], [9.8, 2.844, 7.304], [10.464, 6.797, 10.956], [0.897, 1.688, 9.533], [5.594, 0.103, 7.57], [3.903, 5.293, 12.56], [3.207, 8.057, 17.801], [1.512, 9.627, 8.046], [5.729, 0.047, 10.814], [10.091, 1.973, 8.64], [9.151, 7.196, 10.028], [4.68, 4.064, 10.297], [7.318, 10.379, 5.584], [6.493, 1.116, 9.85], [8.455, 3.495, 15.775], [1.028, 0.483, 15.141], [7.854, 5.862, 6.299], [1.434, 7.113, 6.282], [8.701, 0.139, 12.293], [2.723, 8.349, 10.016], [1.994, 0.681, 6.016], [9.397, 4.352, 7.67], [9.813, 9.932, 11.345], [0.305, 3.468, 11.901], [4.976, 4.202, 11.927], [1.143, 7.894, 16.209], [5.025, 6.701, 15.384], [5.011, 2.874, 6.381], [5.503, 6.865, 6.081], [4.252, 7.87, 6.089], [5.942, 0.319, 12.405], [0.16, 8.997, 12.476], [0.341, 0.392, 10.467], [9.069, 6.907, 8.395], [4.816, 9.271, 5.373], [9.109, 8.808, 10.351], [1.951, 7.145, 12.684], [7.819, 4.636, 11.068], [2.5, 8.381, 8.437], [2.096, 2.129, 6.772], [8.59, 2.023, 6.574], [3.45, 9.215, 11.175], [5.71, 4.23, 5.8], [5.738, 3.947, 9.065], [0.334, 7.347, 12.441], [9.248, 3.991, 11.6], [2.394, 5.597, 13.085], [1.245, 4.706, 12.416], [1.685, 7.072, 7.902], [0.053, 6.23, 6.163], [9.991, 10.393, 6.29], [1.025, 9.971, 6.516], [8.028, 6.213, 10.667], [6.66, 10.376, 8.752], [6.28, 5.552, 6.588], [3.852, 8.416, 7.556], [5.303, 1.534, 5.499], [3.381, 3.003, 6.347], [5.571, 2.79, 7.926], [1.128, 8.597, 5.687], [0.481, 2.33, 13.006], [5.718, 0.02, 5.947], [2.946, 6.941, 5.596], [0.182, 5.942, 17.742], [1.342, 9.243, 18.016], [6.447, 9.167, 21.807], [1.37, 2.95, 15.86], [4.724, 7.74, 19.757], [6.444, 3.92, 21.808], [2.608, 2.859, 18.206], [8.197, 3.594, 23.619], [8.197, 8.846, 23.62], [4.695, 5.035, 22.102], [1.153, 7.864, 19.413], [1.293, 0.18, 19.724], [2.102, 9.792, 14.015], [9.946, 9.169, 21.804], [1.203, 1.152, 23.567], [8.195, 10.283, 22.094], [3.08, 6.881, 16.044], [3.169, 1.347, 19.543], [9.94, 6.389, 19.557], [9.949, 1.194, 21.613], [4.697, 1.152, 23.566], [2.943, 3.922, 21.809], [7.619, 2.675, 16.918], [6.465, 1.137, 14.668], [4.697, 10.282, 22.095], [3.399, 8.559, 14.862], [1.194, 3.592, 23.627], [3.054, 5.437, 17.659], [8.235, 10.385, 19.746], [6.446, 6.445, 21.617], [2.945, 7.698, 23.198], [4.573, 5.245, 19.929], [2.945, 2.445, 23.194], [4.554, 3.905, 18.249], [9.946, 2.448, 23.195], [9.979, 9.88, 17.707], [10.112, 6.534, 15.771], [1.191, 8.845, 23.621], [1.196, 5.033, 22.101], [0.913, 3.989, 17.61], [7.059, 8.917, 14.151], [2.948, 1.198, 21.607], [3.055, 0.103, 17.715], [2.946, 6.599, 19.492], [4.692, 3.592, 23.622], [6.476, 6.516, 19.488], [4.812, 9.25, 18.344], [9.949, 3.917, 21.808], [8.189, 1.155, 23.564], [1.274, 5.262, 19.952], [1.202, 6.405, 23.571], [1.195, 10.285, 22.094], [6.131, 5.241, 17.929], [2.95, 6.448, 21.614], [2.944, 9.173, 21.812], [9.945, 6.444, 21.617], [8.198, 6.404, 23.572], [6.389, 10.463, 17.401], [8.078, 9.245, 18.071], [6.444, 1.195, 21.608], [4.697, 8.842, 23.62], [6.447, 7.696, 23.199], [9.094, 2.298, 14.899], [8.229, 5.317, 19.966], [9.946, 7.7, 23.196], [8.394, 7.724, 19.335], [10.278, 2.848, 18.593], [6.444, 2.447, 23.192], [8.198, 5.034, 22.099], [4.696, 6.402, 23.576], [6.36, 7.957, 17.898], [4.52, 10.381, 19.916], [4.728, 2.84, 12.729], [7.533, 4.666, 15.126], [8.554, 7.471, 16.46], [3.615, 0.745, 14.385], [9.797, 4.442, 16.165], [5.048, 1.409, 13.586], [4.549, 8.341, 11.954], [2.287, 5.61, 14.727], [7.405, 10.479, 13.483], [2.462, 9.999, 12.164], [9.847, 1.109, 19.439], [6.394, 1.524, 16.455], [6.839, 6.237, 16.221], [0.288, 2.058, 14.693], [5.257, 8.129, 13.824], [4.726, 2.559, 19.599], [2.952, 1.656, 16.188], [4.86, 2.456, 16.685], [10.103, 6.783, 13.776], [4.159, 0.022, 10.486]]}, "structure_after_r2SCAN": {"cell_angstrom": [10.5, 10.5, 29.0], "elements": "O Si O Si O O O O O O Si O Si O O O O Si O Si O O O Si O O Si O O O O Si Si Si O O Si O Si O O O O O O O Si Si Si O Si O Si Si O Si O O O O Si O Si Si O O O O O O Si O O Hf O O O O O O O Hf O O Hf O O Hf Hf Hf Hf O O O O O Hf O O O O O Hf O Hf Hf Hf O Hf O Hf Hf O O O Hf O Hf Hf O O O O Hf O O O O O O Hf O O Hf O O Hf O O Hf Hf O O O O O O O O Al O O Al O In Al In Al In O In O O O", "tags": "10001100010110110101101110011001111100011100111000100111100001000000010011211212221112221112221121211221212112211211211221221222211222112112221111111111111111111111", "positions_angstrom": [[1.056, 2.885, 10.568], [8.499, 0.38, 6.596], [6.005, 5.307, 8.188], [9.253, 5.872, 7.131], [6.608, 4.763, 12.122], [7.226, 3.804, 9.825], [2.183, 1.842, 8.377], [8.112, 10.235, 8.039], [0.698, 2.908, 6.457], [6.335, 9.183, 9.832], [9.8, 2.844, 7.304], [10.57, 6.642, 10.717], [0.92, 1.679, 9.502], [5.594, 0.103, 7.57], [4.018, 5.003, 12.66], [3.955, 8.148, 17.441], [1.512, 9.627, 8.046], [5.756, -0.133, 10.848], [10.091, 1.973, 8.64], [9.205, 7.16, 9.981], [4.709, 4.034, 10.307], [7.318, 10.379, 5.584], [6.444, 1.033, 9.927], [9.004, 3.998, 15.907], [1.663, 0.788, 15.242], [7.854, 5.862, 6.299], [1.434, 7.113, 6.282], [8.893, -0.021, 12.203], [2.664, 8.364, 10.012], [1.994, 0.681, 6.016], [9.397, 4.352, 7.67], [9.961, 9.825, 11.174], [0.313, 3.372, 11.926], [5.133, 4.069, 11.902], [1.936, 8.363, 15.632], [5.564, 6.407, 14.945], [5.011, 2.874, 6.381], [5.503, 6.865, 6.081], [4.252, 7.87, 6.089], [6.173, -0.119, 12.44], [0.332, 8.833, 12.114], [0.474, 0.333, 10.362], [9.069, 6.907, 8.395], [4.816, 9.271, 5.373], [9.15, 8.768, 10.201], [2.196, 6.875, 12.2], [7.881, 4.647, 11.059], [2.5, 8.381, 8.437], [2.096, 2.129, 6.772], [8.59, 2.023, 6.574], [3.494, 8.972, 11.25], [5.71, 4.23, 5.8], [5.738, 3.947, 9.065], [0.596, 7.251, 12.13], [9.287, 3.968, 11.591], [2.508, 5.476, 12.98], [1.33, 4.493, 12.555], [1.685, 7.072, 7.902], [0.053, 6.23, 6.163], [9.991, 10.393, 6.29], [1.025, 9.971, 6.516], [8.074, 6.233, 10.7], [6.66, 10.376, 8.752], [6.28, 5.552, 6.588], [3.852, 8.416, 7.556], [5.303, 1.534, 5.499], [3.381, 3.003, 6.347], [5.571, 2.79, 7.926], [1.128, 8.597, 5.687], [0.394, 2.218, 13.024], [5.718, 0.02, 5.947], [2.946, 6.941, 5.596], [1.491, 6.408, 17.284], [2.228, 9.448, 17.837], [7.402, 9.281, 21.325], [1.95, 3.325, 15.555], [5.645, 7.878, 19.238], [7.399, 4.034, 21.326], [3.464, 3.029, 17.851], [9.152, 3.708, 23.137], [9.151, 8.959, 23.138], [5.649, 5.148, 21.62], [2.046, 8.05, 19.212], [2.248, 0.363, 19.351], [2.755, 9.808, 14.378], [10.9, 9.282, 21.321], [2.158, 1.266, 23.085], [9.15, 10.397, 21.612], [3.767, 6.929, 15.752], [4.203, 1.573, 19.1], [10.87, 6.648, 19.102], [10.903, 1.308, 21.13], [5.652, 1.266, 23.084], [3.898, 4.035, 21.327], [7.761, 3.279, 16.832], [7.127, 1.001, 14.44], [5.652, 10.396, 21.612], [4.36, 8.608, 14.71], [2.149, 3.706, 23.145], [4.091, 5.481, 17.245], [9.144, 10.558, 19.376], [7.401, 6.558, 21.135], [3.9, 7.812, 22.716], [5.551, 5.339, 19.441], [3.9, 2.559, 22.712], [5.775, 4.094, 17.605], [10.901, 2.562, 22.713], [10.891, 10.091, 17.439], [10.939, 6.766, 15.477], [2.146, 8.959, 23.139], [2.15, 5.146, 21.619], [1.785, 4.26, 17.409], [7.417, 8.466, 14.086], [3.903, 1.312, 21.124], [3.939, 0.233, 17.338], [3.914, 6.66, 19.033], [5.646, 3.706, 23.14], [7.45, 6.729, 19.006], [5.635, 9.415, 17.861], [10.904, 4.031, 21.326], [9.144, 1.269, 23.082], [2.156, 5.339, 19.437], [2.157, 6.518, 23.088], [2.149, 10.398, 21.611], [7.074, 5.685, 17.373], [3.905, 6.562, 21.132], [3.899, 9.286, 21.33], [10.9, 6.558, 21.135], [9.152, 6.518, 23.09], [7.25, 10.713, 17.073], [8.961, 9.496, 17.684], [7.399, 1.308, 21.126], [5.652, 8.956, 23.138], [7.402, 7.81, 22.717], [9.651, 2.597, 15.37], [9.206, 5.502, 19.47], [10.901, 7.814, 22.714], [9.264, 7.921, 18.912], [11.137, 3.052, 18.298], [7.399, 2.561, 22.71], [9.152, 5.148, 21.617], [5.651, 6.515, 23.094], [7.241, 8.23, 17.376], [5.472, 10.515, 19.453], [5.187, 2.604, 12.546], [8.39, 5.136, 14.895], [9.514, 7.935, 16.143], [4.178, 0.752, 14.336], [10.315, 4.888, 16.471], [5.614, 1.285, 13.519], [4.7, 7.958, 11.604], [2.439, 5.894, 14.602], [7.73, 10.093, 13.409], [2.655, 9.528, 12.505], [10.762, 1.269, 19.021], [7.08, 1.718, 16.122], [7.603, 6.938, 15.564], [0.732, 2.224, 14.737], [5.677, 7.676, 13.283], [5.813, 2.676, 18.928], [3.505, 1.969, 15.914], [5.498, 2.608, 16.032], [10.469, 6.751, 13.54], [4.157, -0.101, 10.743]]}, "run_times": ["melt and quench of 2 cells with the learned potential PET-MAD, 64 runs (164 atoms): 1,983 to 5,738 s each on 4 vCPUs (AMD EPYC, Intel Xeon).", "r²SCAN relaxation, 128 runs (164 atoms): 97 to 1,461 s each on 16 vCPUs (AMD EPYC, Intel Xeon).", "HSE06 single point, 4 runs (164 atoms): 412 to 609 s each on 16 vCPUs (AMD EPYC)."]}